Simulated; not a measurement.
{"formula": "BiAlO3", "space_group": "Pmc2_1", "property": "effective masses", "method": {"name": "r²SCAN without spin–orbit coupling or phonons, as the bare bands' conductivity masses, averaged over each edge's carriers at 300 K", "program": "The DFT code and BoltzTraP2 26.3.1", "known_error": "Without spin–orbit coupling, masses in compounds of Tl, Pb, Bi, Po or At can be far off, and in our tests on two lead chalcogenides were about four times the measured ones or more."}, "notes": ["A carrier's mass is the harmonic mean over directions.", "The distance to the next band is the least at one k-point, among the states within 0.1 eV of the edge.", "Spin–orbit coupling on its heavy atoms can change the masses markedly.", "Coordinates of k are in the reciprocal axes of the conventional cell.", "The remaining notes are on the crystal's structure and ground state.", "With spin–orbit coupling a gap in r²SCAN is usually too narrow, so it needn't be nearer the real one than the gap without."], "caution": "The crystal's structure or ground state is in some doubt; see the notes after the results.", "structure": {"cell": {"a": 3.637, "b": 5.593, "c": 5.75}, "sites": [["Bi", "2a", 0, 0.1952, 0], ["Al", "2b", 0.5, 0.2953, 0.4372], ["O", "2a", 0, 0.2381, 0.3819], ["O", "2b", 0.5, 0.0222, 0.6247], ["O", "2b", 0.5, 0.4635, 0.144]], "relaxed_in": "r²SCAN", "starting_structure": "a calculated one from the Alexandria database"}, "values": {"electron_mass_mₑ": 0.36, "electron_masses_by_direction_mₑ": {"along a": 0.35, "along c": 0.37, "along b": 0.37}, "electron_density_of_states_mass_mₑ": 0.57, "effective_density_of_conduction_states_at_300_K_per_cm3": 1.1e+19, "conduction_bottom_at": "near k = (0, 0.5, 0.45)", "distance_to_the_next_conduction_band_eV": 0.0, "hole_mass_mₑ": 0.8, "hole_masses_by_direction_mₑ": {"along a": 0.61, "along c": 0.95, "along b": 0.96}, "hole_density_of_states_mass_mₑ": 0.78, "effective_density_of_valence_states_at_300_K_per_cm3": 1.7e+19, "valence_top_at": "zone-boundary point k = (0.5, 0, 0)", "distance_to_the_next_valence_band_eV": 0.41}, "ground_state": {"method": "r²SCAN", "program": "dft", "energy_above_hull_meV_per_atom": 59, "magnetic_order": "none"}, "notes_on_the_results": {"notes": ["The remaining notes are on the crystal's structure and ground state.", "Another structure of this formula, one built by analogy with a form of BiGaO₃, in space group Pcca, lies 13 meV per atom below the crystal.", "Another structure of this formula, a measured one (COD 4002369) in space group R3c, lies 6 meV per atom below the crystal.", "Without spin–orbit coupling, a wide gap in r²SCAN of an oxide of Bi is typically within about 10% of the measured edge of absorption."]}, "run_times": {"this_property": ["r²SCAN single point with band energies, 5 runs (10 atoms, 72 k-points): from 9 s (bands at 1 k-point) to 19 s (bands at 189 k-points) on 4 vCPUs (AMD EPYC), summing to 72 s.", "r²SCAN single point with band energies, 2 runs (10 atoms, 72 k-points, bands at 320 k-points): 9 to 13 s each on 16 vCPUs (AMD EPYC).", "BoltzTraP2, band interpolation and Boltzmann transport (10 atoms, 4 bands, 576 irreducible k-points): 29 s on 4 vCPUs (AMD EPYC).", "Together these used 13 vCPU-minutes."]}}